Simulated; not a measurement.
{"material": "LuSi on InP(001)", "family": "metallic compounds on III–V and II–VI semiconductors", "design": {"semiconductor": "InP", "face": "(001)", "contact": "LuSi"}, "name": "LuSi on InP(001)", "semiconductor": "InP", "semiconductor_face": "(001)", "contact": "LuSi", "contact_structure": "CrB type", "contact_space_group": "Cmcm", "spin": "none, so any magnetic order is left out", "terminating_element": null, "segregated_element": null, "method": "Periodic cells of alternating semiconductor and contact, each with two interfaces and its own orientation of the contact, which takes the strain. The learned potential PET-MAD chose each cell's endings and arrangement. Our DFT code then relaxed all but the semiconductor's middle in r²SCAN (PAW, 480 eV). A barrier joins r²SCAN's Fermi level to the bulk's HSE06 band edges through the electrostatic potential in that middle, with spin–orbit coupling in the valence edge. It and the interface energy are means of the cell's two interfaces. The interface energy is against the bulk semiconductor and the strained contact, whose strain energy is the learned potential's, at the chemical potentials given, which are in the middle of any range that is left free, and against the pure element for any added atoms. That with no reservoir has each cell at the potentials that favour it least, of those that the two crystals allow. A relaxation has settled once its forces are under 0.12 eV/Å and the next step promises under 0.03 eV, or once they are under 0.35 eV/Å and two steps have gained under 0.03 eV.", "check_against_measurements": {"summary": "This method failed its comparison with measurements on such contacts. Against 47 published barriers of cleanly laid contacts on III–V crystals, nearly all pure metals and two on an antimony-covered face, it was 0.30 eV off (root mean square), and 0.19 eV too low on average. The difference between two contacts on one crystal was 0.22 eV off, which is worse than the 0.17 eV of predicting none, though the difference between two semiconductors under one metal did beat that. These compounds, the ordered alloys and interface energies are unchecked. So these values are this method's, and aren't known to be a real contact's.", "properties": {}}, "known_limit": "Where our DFT code holds a lanthanide's 4f shell in the core, it uses pslibrary's PAW files with an added f projector. That projector was set by agreement with VASP, so a repeat in VASP isn't wholly independent.", "notes": ["the 4f electrons of Lu are held in the core, as for a trivalent atom", "every interface is clean and at 0 K; the search lets the outer 3 to 4 Å of each crystal mix, which for a reactive metal can take up most or all of the contact, as that may be only 11 Å thick", "the search is short and can miss the lowest arrangement, and the barriers have no image lowering or band bending", "the k-mesh is shifted to leave out the zone's centre, so states at a band's very edge aren't sampled; a negative barrier means that the Fermi level lies in the band, and its size is rough", "VASP supplied the band edges' small steps from the k-mesh to the true extrema, and the spin–orbit shift"], "caution": "Some of these results are doubtful; see the notes after them.", "electron_barrier_eV": 0.23, "hole_barrier_eV": 1.11, "hse06_band_gap_eV": 1.34, "interface_energy_J_per_m2": -0.34, "interface_energy_with_no_reservoir_J_per_m2": 0.67, "values_are": "means over the cells", "cells_without_a_result": 0, "barrier_standard_error_eV": 0.17, "barrier_standard_error_is": "from these cells' scatter", "chemical_potentials_against_the_elements_eV": {"In": -0.38, "P": -0.38, "Lu": -0.87, "Si": -0.87}, "cells": [{"contact_face": "(110)", "contact_strains_percent": [1.3, -0.4], "area_angstrom2": 104.6, "formula": "In48Lu43P54Si30", "electron_barrier_eV": 0.26, "hole_barrier_eV": 1.07, "interface_energy_J_per_m2": -0.34, "rough_electron_barriers_at_the_semiconductors_upper_and_lower_faces_from_the_field_in_its_middle_eV": [0.11, 0.42], "k_mesh": [4, 2, 1], "largest_force_eV_per_angstrom": 0.088, "relaxation_settled": true, "thickest_mixed_layer_angstrom": 1.9, "contact_atoms": 73, "contact_atoms_over_3.6_angstrom_from_the_semiconductors": 50, "structure_from_the_learned_potential": {"lattice_angstrom": [[4.174, 8.349, 0.0], [-8.349, 8.349, 0.0], [-3.178, 3.2, 39.087]], "species": ["Si", "Si", "Si", "Si", "Si", "Si", "Si", "Si", "Si", "Si", "Lu", "Lu", "Lu", "Lu", "Lu", "Lu", "Lu", "Lu", "Lu", "Lu", "P", "P", "P", "P", "P", "P", "P", "Lu", "In", "In", "In", "In", "In", "In", "P", "P", "P", "P", "P", "P", "In", "In", "In", "In", "In", "In", "P", "P", "P", "P", "P", "P", "In", "In", "In", "In", "In", "In", "P", "P", "P", "P", "P", "P", "In", "In", "In", "In", "In", "In", "P", "P", "P", "P", "P", "P", "In", "In", "In", "In", "In", "In", "P", "P", "P", "P", "P", "P", "In", "In", "In", "In", "In", "In", "P", "P", "P", "P", "P", "P", "In", "In", "In", "In", "In", "In", "P", "P", "P", "P", "P", "P", "In", "In", "In", "In", "In", "Lu", "Lu", "In", "P", "P", "P", "P", "P", "Lu", "Lu", "Lu", "Lu", "Lu", "Lu", "Lu", "Lu", "Lu", "Lu", "Si", "Si", "Si", "Si", "Si", "Si", "Si", "Si", "Si", "Si", "Lu", "Lu", "Lu", "Lu", "Lu", "Lu", "Lu", "Lu", "Lu", "Lu", "Si", "Si", "Si", "Si", "Si", "Si", "Si", "Si", "Si", "Si", "Lu", "Lu", "Lu", "Lu", "Lu", "Lu", "Lu", "Lu", "Lu", "Lu"], "cartesian_positions_angstrom": [[-3.567, 9.769, -16.14], [-6.92, 8.085, -16.136], [-0.166, 11.427, -16.093], [2.223, 6.352, -16.056], [-1.04, 4.72, -15.974], [-0.052, 6.904, -15.439], [-2.513, 11.873, -15.452], [3.28, 8.511, -15.433], [-3.392, 5.193, -15.437], [-5.886, 10.237, -15.434], [-4.635, 7.613, -14.585], [-1.186, 9.364, -14.544], [-3.767, 14.288, -14.548], [-2.06, 2.609, -14.33], [1.109, 4.298, -14.102], [-7.379, 9.122, -13.362], [-4.147, 10.932, -13.291], [1.637, 7.624, -13.248], [-1.796, 6.122, -13.214], [-0.825, 12.639, -13.178], [-2.895, 8.542, -12.854], [-5.18, 13.318, -12.641], [-6.332, 6.773, -12.603], [0.353, 10.114, -12.44], [-0.28, 2.682, -12.19], [0.318, 6.097, -11.617], [-3.56, 5.352, -11.366], [-4.418, 7.814, -10.935], [-2.28, 10.695, -10.759], [-6.101, 10.671, -10.725], [-2.162, 2.22, -10.472], [2.471, 6.143, -10.144], [-3.034, 14.577, -10.148], [-1.604, 6.177, -9.974], [-2.168, 8.515, -9.042], [-6.29, 8.442, -8.977], [2.075, 8.436, -8.961], [-2.098, 12.523, -8.882], [-6.245, 12.378, -8.815], [-2.021, 4.057, -8.681], [-0.038, 0.028, -7.415], [0.08, 4.107, -7.277], [-0.023, 8.428, -7.461], [-0.04, 12.574, -7.384], [-4.215, 8.372, -7.407], [-4.138, 12.443, -7.357], [0.017, 2.031, -5.849], [-0.003, 6.304, -5.958], [-0.016, 10.462, -5.917], [-4.172, 6.298, -5.914], [-4.173, 10.395, -5.876], [-4.178, 14.606, -5.949], [-6.262, 6.262, -4.428], [-6.262, 10.436, -4.428], [2.087, 6.262, -4.428], [-2.087, 2.087, -4.428], [-2.087, 6.262, -4.428], [-2.087, 10.436, -4.428], [-6.262, 8.349, -2.952], [2.087, 4.174, -2.952], [2.087, 8.349, -2.952], [-2.087, 4.174, -2.952], [-2.087, 8.349, -2.952], [-2.087, 12.524, -2.952], [0.0, 12.524, -1.476], [-4.174, 8.349, -1.476], [-4.174, 12.524, -1.476], [0.0, 0.0, -1.476], [0.0, 4.174, -1.476], [0.0, 8.349, -1.476], [-4.174, 6.262, 0.0], [-4.174, 10.436, 0.0], [-4.174, 14.611, 0.0], [0.0, 2.087, 0.0], [0.0, 6.262, 0.0], [0.0, 10.436, 0.0], [-2.087, 2.087, 1.476], [-2.087, 6.262, 1.476], [-2.087, 10.436, 1.476], [-2.087, 14.611, 1.476], [-6.262, 10.436, 1.476], [2.087, 6.262, 1.476], [-2.087, 4.174, 2.952], [-2.087, 8.349, 2.952], [-2.087, 12.524, 2.952], [-6.262, 8.349, 2.952], [2.087, 4.174, 2.952], [2.087, 8.349, 2.952], [0.0, 0.0, 4.428], [0.0, 4.174, 4.428], [0.0, 8.349, 4.428], [-4.174, 4.174, 4.428], [-4.174, 8.349, 4.428], [-4.174, 12.524, 4.428], [-0.045, 2.059, 5.933], [0.069, 6.278, 5.912], [-0.072, 10.441, 5.878], [-4.101, 6.284, 5.927], [-4.231, 10.42, 5.945], [-4.117, 14.6, 5.914], [-2.013, 14.645, 7.356], [-6.322, 10.339, 7.442], [2.16, 6.279, 7.394], [-2.194, 2.061, 7.345], [-1.991, 6.383, 7.391], [-2.128, 10.483, 7.361], [-2.077, 4.213, 8.748], [1.982, 4.149, 8.817], [2.012, 8.343, 8.883], [-2.018, 12.578, 8.947], [-2.059, 8.479, 9.029], [-6.291, 8.212, 9.084], [-0.113, 3.501, 10.177], [-3.877, 4.71, 10.401], [-0.19, 0.608, 10.426], [0.067, 7.817, 10.532], [-4.138, 7.728, 10.68], [-1.846, 10.661, 10.842], [-3.094, 14.342, 10.858], [-5.242, 11.659, 10.893], [0.474, 10.827, 12.305], [-5.165, 14.043, 12.492], [-0.274, 4.219, 12.592], [-2.863, 9.047, 12.64], [-6.047, 7.446, 12.674], [1.944, 8.202, 13.087], [-7.334, 9.986, 13.141], [-1.451, 6.613, 13.188], [-4.888, 4.931, 13.322], [-3.927, 11.595, 13.427], [-1.95, 3.202, 14.334], [-1.033, 9.915, 14.407], [1.506, 4.891, 14.408], [-3.558, 14.879, 14.505], [-4.418, 8.228, 14.583], [-0.594, 0.655, 15.322], [0.281, 7.328, 15.322], [-3.082, 5.659, 15.375], [-5.654, 10.66, 15.432], [-2.237, 12.329, 15.482], [1.264, 9.466, 16.004], [0.382, 2.799, 16.036], [-2.039, 7.79, 16.06], [-4.588, 12.793, 16.109], [-5.418, 6.107, 16.122], [-0.791, 5.229, 17.078], [-3.302, 10.23, 17.109], [2.544, 6.903, 17.087], [0.06, 11.899, 17.099], [-6.665, 8.564, 17.118], [-3.683, 6.866, 18.187], [-6.225, 11.863, 18.19], [-0.346, 8.53, 18.169], [-2.861, 13.535, 18.22], [-1.205, 1.839, 18.169], [-4.918, 9.291, 19.243], [0.928, 5.953, 19.225], [-1.572, 10.956, 19.24], [-4.082, 15.966, 19.242], [-2.406, 4.279, 19.23], [-7.255, 9.782, 19.815], [-1.406, 6.442, 19.837], [-3.909, 11.448, 19.825], [1.928, 8.104, 19.82], [-4.726, 4.776, 19.841], [-0.117, 3.862, 20.862], [-2.638, 8.866, 20.883], [-5.107, 13.882, 20.874], [0.701, 10.522, 20.879], [-5.931, 7.214, 20.888], [-3.02, 5.504, 22.0], [-5.522, 10.504, 21.953], [0.306, 7.162, 21.967], [-2.168, 12.178, 21.96], [3.662, 8.827, 21.934]]}, "structure_relaxed_in_r2scan": {"lattice_angstrom": [[4.174, 8.349, 0.0], [-8.349, 8.349, 0.0], [-3.144, 3.125, 39.228]], "species": ["Si", "Si", "Si", "Si", "Si", "Si", "Si", "Si", "Si", "Si", "Lu", "Lu", "Lu", "Lu", "Lu", "Lu", "Lu", "Lu", "Lu", "Lu", "P", "P", "P", "P", "P", "P", "P", "Lu", "In", "In", "In", "In", "In", "In", "P", "P", "P", "P", "P", "P", "In", "In", "In", "In", "In", "In", "P", "P", "P", "P", "P", "P", "In", "In", "In", "In", "In", "In", "P", "P", "P", "P", "P", "P", "In", "In", "In", "In", "In", "In", "P", "P", "P", "P", "P", "P", "In", "In", "In", "In", "In", "In", "P", "P", "P", "P", "P", "P", "In", "In", "In", "In", "In", "In", "P", "P", "P", "P", "P", "P", "In", "In", "In", "In", "In", "In", "P", "P", "P", "P", "P", "P", "In", "In", "In", "In", "In", "Lu", "Lu", "In", "P", "P", "P", "P", "P", "Lu", "Lu", "Lu", "Lu", "Lu", "Lu", "Lu", "Lu", "Lu", "Lu", "Si", "Si", "Si", "Si", "Si", "Si", "Si", "Si", "Si", "Si", "Lu", "Lu", "Lu", "Lu", "Lu", "Lu", "Lu", "Lu", "Lu", "Lu", "Si", "Si", "Si", "Si", "Si", "Si", "Si", "Si", "Si", "Si", "Lu", "Lu", "Lu", "Lu", "Lu", "Lu", "Lu", "Lu", "Lu", "Lu"], "cartesian_positions_angstrom": [[-3.562, 9.744, -16.154], [-6.894, 8.051, -16.152], [-0.16, 11.386, -16.143], [2.243, 6.362, -16.08], [-1.04, 4.692, -16.039], [-0.063, 6.893, -15.446], [-2.502, 11.855, -15.463], [3.3, 8.523, -15.429], [-3.386, 5.165, -15.447], [-5.887, 10.233, -15.449], [-4.617, 7.587, -14.523], [-1.174, 9.335, -14.548], [-3.766, 14.277, -14.5], [-2.059, 2.593, -14.333], [1.108, 4.302, -14.133], [-7.364, 9.118, -13.348], [-4.13, 10.884, -13.291], [1.62, 7.617, -13.269], [-1.786, 6.078, -13.232], [-0.822, 12.6, -13.198], [-2.862, 8.542, -12.808], [-5.183, 13.219, -12.61], [-6.367, 6.775, -12.551], [0.355, 10.107, -12.42], [-0.289, 2.728, -12.209], [0.315, 6.101, -11.614], [-3.598, 5.436, -11.395], [-4.453, 7.895, -10.888], [-2.188, 10.686, -10.825], [-6.116, 10.755, -10.796], [-2.143, 2.228, -10.481], [2.484, 6.167, -10.151], [-3.024, 14.595, -10.086], [-1.632, 6.193, -9.984], [-2.156, 8.524, -9.027], [-6.298, 8.455, -8.919], [2.07, 8.458, -8.943], [-2.093, 12.502, -8.883], [-6.259, 12.389, -8.811], [-2.036, 4.07, -8.686], [-0.043, 0.034, -7.403], [0.068, 4.107, -7.286], [-0.028, 8.438, -7.456], [-0.054, 12.576, -7.382], [-4.207, 8.362, -7.394], [-4.139, 12.436, -7.374], [0.011, 2.039, -5.839], [-0.004, 6.307, -5.95], [-0.014, 10.469, -5.902], [-4.168, 6.292, -5.9], [-4.173, 10.4, -5.866], [-4.182, 14.596, -5.941], [-6.262, 6.262, -4.428], [-6.262, 10.436, -4.428], [2.087, 6.262, -4.428], [-2.087, 2.087, -4.428], [-2.087, 6.262, -4.428], [-2.087, 10.436, -4.428], [-6.262, 8.349, -2.952], [2.087, 4.174, -2.952], [2.087, 8.349, -2.952], [-2.087, 4.174, -2.952], [-2.087, 8.349, -2.952], [-2.087, 12.524, -2.952], [0.0, 12.524, -1.476], [-4.174, 8.349, -1.476], [-4.174, 12.524, -1.476], [0.0, 0.0, -1.476], [0.0, 4.174, -1.476], [0.0, 8.349, -1.476], [-4.174, 6.262, 0.0], [-4.174, 10.436, 0.0], [-4.174, 14.611, 0.0], [0.0, 2.087, 0.0], [0.0, 6.262, 0.0], [0.0, 10.436, 0.0], [-2.087, 2.087, 1.476], [-2.087, 6.262, 1.476], [-2.087, 10.436, 1.476], [-2.087, 14.611, 1.476], [-6.262, 10.436, 1.476], [2.087, 6.262, 1.476], [-2.087, 4.174, 2.952], [-2.087, 8.349, 2.952], [-2.087, 12.524, 2.952], [-6.262, 8.349, 2.952], [2.087, 4.174, 2.952], [2.087, 8.349, 2.952], [0.0, 0.0, 4.428], [0.0, 4.174, 4.428], [0.0, 8.349, 4.428], [-4.174, 4.174, 4.428], [-4.174, 8.349, 4.428], [-4.174, 12.524, 4.428], [-0.04, 2.066, 5.924], [0.068, 6.281, 5.901], [-0.074, 10.443, 5.861], [-4.098, 6.287, 5.916], [-4.236, 10.426, 5.922], [-4.123, 14.611, 5.899], [-2.023, 14.669, 7.35], [-6.313, 10.346, 7.445], [2.159, 6.297, 7.394], [-2.196, 2.075, 7.336], [-1.99, 6.377, 7.392], [-2.133, 10.489, 7.344], [-2.085, 4.214, 8.74], [1.983, 4.168, 8.791], [2.015, 8.376, 8.855], [-2.037, 12.593, 8.886], [-2.06, 8.477, 9.009], [-6.279, 8.253, 9.066], [-0.097, 3.472, 10.142], [-3.898, 4.699, 10.392], [-0.219, 0.578, 10.464], [0.068, 7.866, 10.514], [-4.137, 7.712, 10.658], [-1.862, 10.719, 10.802], [-3.115, 14.317, 10.827], [-5.22, 11.684, 10.865], [0.475, 10.796, 12.282], [-5.173, 14.047, 12.484], [-0.302, 4.261, 12.546], [-2.883, 9.086, 12.587], [-6.054, 7.441, 12.641], [1.924, 8.23, 13.053], [-7.35, 10.027, 13.087], [-1.457, 6.645, 13.158], [-4.902, 4.953, 13.283], [-3.958, 11.618, 13.399], [-1.965, 3.209, 14.299], [-1.051, 9.922, 14.366], [1.488, 4.894, 14.382], [-3.564, 14.891, 14.468], [-4.424, 8.237, 14.531], [-0.606, 0.667, 15.307], [0.261, 7.329, 15.311], [-3.086, 5.66, 15.357], [-5.661, 10.658, 15.413], [-2.249, 12.326, 15.476], [1.247, 9.484, 16.001], [0.373, 2.823, 16.021], [-2.057, 7.811, 16.045], [-4.603, 12.818, 16.103], [-5.429, 6.136, 16.112], [-0.8, 5.252, 17.087], [-3.318, 10.243, 17.125], [2.527, 6.923, 17.09], [0.058, 11.917, 17.106], [-6.674, 8.58, 17.124], [-3.664, 6.831, 18.22], [-6.216, 11.829, 18.215], [-0.334, 8.497, 18.192], [-2.847, 13.494, 18.247], [-1.194, 1.815, 18.191], [-4.903, 9.244, 19.278], [0.949, 5.916, 19.251], [-1.56, 10.903, 19.269], [-4.062, 15.928, 19.269], [-2.39, 4.239, 19.262], [-7.248, 9.765, 19.886], [-1.383, 6.426, 19.897], [-3.905, 11.422, 19.893], [1.942, 8.096, 19.887], [-4.722, 4.745, 19.894], [-0.104, 3.838, 20.925], [-2.615, 8.833, 20.968], [-5.101, 13.855, 20.94], [0.716, 10.504, 20.952], [-5.923, 7.178, 20.964], [-2.981, 5.416, 22.078], [-5.495, 10.419, 22.055], [0.359, 7.08, 22.049], [-2.122, 12.088, 22.054], [3.7, 8.743, 22.032]]}}, {"contact_face": "(021)", "contact_strains_percent": [0.5, -1.4], "area_angstrom2": 104.6, "formula": "In48Lu43P55Si32", "electron_barrier_eV": -0.08, "hole_barrier_eV": 1.42, "interface_energy_J_per_m2": -0.22, "rough_electron_barriers_at_the_semiconductors_upper_and_lower_faces_from_the_field_in_its_middle_eV": [-0.13, -0.03], "k_mesh": [4, 2, 1], "largest_force_eV_per_angstrom": 0.075, "relaxation_settled": true, "thickest_mixed_layer_angstrom": 1.9, "contact_atoms": 75, "contact_atoms_over_3.6_angstrom_from_the_semiconductors": 51, "structure_from_the_learned_potential": {"lattice_angstrom": [[8.349, 0.0, 0.0], [0.0, 12.523, 0.0], [2.081, 3.257, 39.782]], "species": ["Lu", "Lu", "Lu", "Lu", "Lu", "Lu", "Lu", "Lu", "Si", "Si", "Si", "Si", "Si", "Si", "Si", "Si", "Lu", "Lu", "Lu", "Lu", "Lu", "Lu", "Lu", "Lu", "P", "P", "P", "P", "P", "P", "P", "In", "Lu", "In", "In", "In", "In", "In", "P", "P", "P", "P", "P", "P", "In", "In", "In", "In", "In", "In", "P", "P", "P", "P", "P", "P", "In", "In", "In", "In", "In", "In", "P", "P", "P", "P", "P", "P", "In", "In", "In", "In", "In", "In", "P", "P", "P", "P", "P", "P", "In", "In", "In", "In", "In", "In", "P", "P", "P", "P", "P", "P", "In", "In", "In", "In", "In", "In", "P", "P", "P", "P", "P", "P", "In", "In", "In", "In", "In", "In", "P", "P", "P", "P", "P", "P", "In", "In", "In", "In", "In", "In", "Lu", "Lu", "P", "P", "P", "P", "P", "P", "Lu", "Lu", "Lu", "Lu", "Lu", "Lu", "Lu", "Lu", "Si", "Si", "Si", "Si", "Si", "Si", "Si", "Si", "Lu", "Lu", "Lu", "Lu", "Lu", "Lu", "Lu", "Lu", "Si", "Si", "Si", "Si", "Si", "Si", "Si", "Si", "Lu", "Lu", "Lu", "Lu", "Lu", "Lu", "Lu", "Lu", "Si", "Si", "Si", "Si", "Si", "Si", "Si", "Si"], "cartesian_positions_angstrom": [[0.024, 5.822, -16.932], [4.175, 5.824, -16.929], [2.073, 12.113, -16.922], [6.311, 12.114, -16.92], [4.174, 2.438, -16.762], [0.023, 2.402, -16.744], [6.278, 8.68, -16.714], [2.104, 8.678, -16.704], [0.024, 10.321, -15.649], [4.19, 10.321, -15.629], [6.274, 3.978, -15.598], [2.085, 4.029, -15.582], [4.186, 0.196, -15.097], [6.284, 6.351, -15.058], [0.028, 0.104, -14.963], [2.094, 6.431, -14.956], [4.288, 7.975, -13.92], [8.27, 8.014, -13.91], [6.334, 1.72, -13.865], [2.029, 1.79, -13.797], [4.189, 4.555, -13.763], [8.328, 4.598, -13.729], [2.155, 10.891, -13.646], [6.249, 10.878, -13.644], [4.205, 0.19, -12.773], [4.176, 2.325, -12.012], [8.285, 2.347, -12.023], [0.129, 10.041, -11.956], [4.116, 9.803, -11.936], [4.202, 6.256, -11.744], [0.02, 6.353, -11.746], [2.079, 4.753, -11.458], [2.141, 7.914, -11.362], [6.289, 10.292, -10.381], [6.305, 2.122, -10.362], [1.937, 1.945, -10.315], [6.283, 6.266, -10.284], [2.103, 10.57, -10.138], [6.262, 12.479, -8.992], [2.064, 4.096, -8.956], [6.248, 4.152, -8.865], [6.276, 8.328, -8.8], [2.099, 0.042, -8.744], [2.093, 8.347, -8.804], [4.264, 12.538, -7.349], [4.132, 4.172, -7.44], [4.174, 8.354, -7.354], [-0.079, 12.521, -7.356], [0.006, 4.171, -7.427], [0.016, 8.345, -7.348], [4.181, 2.11, -5.924], [4.167, 6.241, -5.931], [4.185, 10.447, -5.906], [-0.005, 2.096, -5.927], [0.008, 6.237, -5.923], [-0.007, 10.438, -5.904], [6.262, 10.436, -4.428], [6.262, 2.087, -4.428], [6.262, 6.262, -4.428], [2.087, 10.436, -4.428], [2.087, 2.087, -4.428], [2.087, 6.262, -4.428], [6.262, 0.0, -2.952], [6.262, 4.174, -2.952], [6.262, 8.349, -2.952], [2.087, 0.0, -2.952], [2.087, 4.174, -2.952], [2.087, 8.349, -2.952], [0.0, 8.349, -1.476], [0.0, 12.524, -1.476], [0.0, 4.174, -1.476], [4.174, 8.349, -1.476], [4.174, 12.524, -1.476], [4.174, 4.174, -1.476], [0.0, 10.436, 0.0], [0.0, 2.087, 0.0], [0.0, 6.262, 0.0], [4.174, 10.436, 0.0], [4.174, 2.087, 0.0], [4.174, 6.262, 0.0], [2.087, 6.262, 1.476], [2.087, 10.436, 1.476], [2.087, 2.087, 1.476], [6.262, 6.262, 1.476], [6.262, 10.436, 1.476], [6.262, 2.087, 1.476], [2.087, 8.349, 2.952], [2.087, 0.0, 2.952], [2.087, 4.174, 2.952], [6.262, 8.349, 2.952], [6.262, 0.0, 2.952], [6.262, 4.174, 2.952], [4.174, 4.174, 4.428], [4.174, 8.349, 4.428], [4.174, 12.524, 4.428], [0.0, 4.174, 4.428], [0.0, 8.349, 4.428], [0.0, 0.0, 4.428], [4.178, 6.275, 5.874], [4.171, 10.46, 5.943], [4.173, 2.045, 5.953], [0.003, 6.275, 5.874], [-0.004, 10.46, 5.943], [-0.001, 2.045, 5.953], [6.259, 2.056, 7.433], [6.265, 6.198, 7.311], [6.257, 10.444, 7.404], [2.085, 2.056, 7.433], [2.09, 6.198, 7.311], [2.083, 10.444, 7.404], [2.094, 4.169, 8.827], [6.268, 4.169, 8.827], [6.267, 8.297, 8.857], [2.093, 8.297, 8.857], [6.253, -0.002, 9.164], [2.078, -0.002, 9.164], [0.006, 4.765, 10.192], [4.18, 4.765, 10.192], [0.008, 7.597, 10.504], [4.183, 7.597, 10.504], [4.166, 0.744, 10.682], [8.34, 0.745, 10.683], [6.267, 10.125, 10.785], [2.092, 10.124, 10.785], [4.184, 3.026, 12.098], [0.01, 3.028, 12.098], [0.005, 11.081, 12.243], [4.179, 11.081, 12.243], [6.264, 6.984, 12.872], [2.09, 6.984, 12.872], [0.005, 8.719, 13.605], [4.179, 8.719, 13.605], [4.18, 5.353, 13.752], [0.006, 5.353, 13.752], [6.27, 2.509, 13.758], [2.096, 2.509, 13.758], [6.269, 11.655, 13.991], [2.095, 11.655, 13.991], [0.008, 0.771, 15.058], [4.183, 0.771, 15.059], [2.096, 6.966, 15.139], [6.27, 6.966, 15.139], [6.27, 9.37, 15.63], [2.096, 9.37, 15.63], [4.184, 3.108, 15.696], [0.009, 3.108, 15.696], [6.27, 4.706, 16.762], [2.095, 4.705, 16.761], [0.008, 10.997, 16.798], [4.183, 10.997, 16.798], [2.095, 1.3, 16.981], [6.27, 1.3, 16.981], [0.008, 7.575, 16.97], [4.183, 7.575, 16.97], [2.096, 9.186, 18.092], [6.27, 9.185, 18.092], [4.184, 2.928, 18.115], [0.007, 2.928, 18.115], [2.098, 11.56, 18.698], [6.272, 11.559, 18.699], [4.184, 5.294, 18.674], [0.01, 5.293, 18.676], [2.096, 6.91, 19.808], [6.269, 6.911, 19.809], [4.189, 0.647, 19.837], [0.006, 0.646, 19.838], [2.094, 3.492, 20.0], [6.27, 3.498, 20.011], [4.184, 9.751, 20.002], [0.006, 9.751, 20.001], [2.099, 11.361, 21.148], [6.27, 11.37, 21.155], [4.178, 5.109, 21.123], [0.01, 5.112, 21.128], [2.1, 1.207, 21.716], [6.273, 1.24, 21.738], [4.177, 7.472, 21.712], [0.012, 7.472, 21.699]]}, "structure_relaxed_in_r2scan": {"lattice_angstrom": [[8.349, 0.0, 0.0], [0.0, 12.523, 0.0], [2.079, 3.276, 39.821]], "species": ["Lu", "Lu", "Lu", "Lu", "Lu", "Lu", "Lu", "Lu", "Si", "Si", "Si", "Si", "Si", "Si", "Si", "Si", "Lu", "Lu", "Lu", "Lu", "Lu", "Lu", "Lu", "Lu", "P", "P", "P", "P", "P", "P", "P", "In", "Lu", "In", "In", "In", "In", "In", "P", "P", "P", "P", "P", "P", "In", "In", "In", "In", "In", "In", "P", "P", "P", "P", "P", "P", "In", "In", "In", "In", "In", "In", "P", "P", "P", "P", "P", "P", "In", "In", "In", "In", "In", "In", "P", "P", "P", "P", "P", "P", "In", "In", "In", "In", "In", "In", "P", "P", "P", "P", "P", "P", "In", "In", "In", "In", "In", "In", "P", "P", "P", "P", "P", "P", "In", "In", "In", "In", "In", "In", "P", "P", "P", "P", "P", "P", "In", "In", "In", "In", "In", "In", "Lu", "Lu", "P", "P", "P", "P", "P", "P", "Lu", "Lu", "Lu", "Lu", "Lu", "Lu", "Lu", "Lu", "Si", "Si", "Si", "Si", "Si", "Si", "Si", "Si", "Lu", "Lu", "Lu", "Lu", "Lu", "Lu", "Lu", "Lu", "Si", "Si", "Si", "Si", "Si", "Si", "Si", "Si", "Lu", "Lu", "Lu", "Lu", "Lu", "Lu", "Lu", "Lu", "Si", "Si", "Si", "Si", "Si", "Si", "Si", "Si"], "cartesian_positions_angstrom": [[0.018, 5.82, -16.924], [4.18, 5.821, -16.916], [2.068, 12.106, -16.959], [6.317, 12.108, -16.956], [4.183, 2.452, -16.802], [0.014, 2.43, -16.796], [6.282, 8.703, -16.716], [2.102, 8.694, -16.722], [0.028, 10.343, -15.648], [4.186, 10.338, -15.618], [6.281, 3.962, -15.6], [2.078, 4.032, -15.643], [4.182, 0.238, -15.128], [6.284, 6.325, -15.023], [0.031, 0.14, -14.966], [2.084, 6.385, -14.926], [4.293, 7.933, -13.92], [8.262, 7.991, -13.905], [6.305, 1.725, -13.831], [2.062, 1.79, -13.789], [4.2, 4.578, -13.785], [8.31, 4.604, -13.74], [2.133, 10.878, -13.643], [6.272, 10.886, -13.636], [4.188, 0.126, -12.713], [4.169, 2.287, -12.005], [8.306, 2.375, -11.998], [0.115, 10.039, -11.951], [4.141, 9.751, -11.932], [4.18, 6.244, -11.713], [0.019, 6.363, -11.721], [2.054, 4.764, -11.501], [2.133, 7.93, -11.366], [6.288, 10.307, -10.416], [6.311, 2.119, -10.374], [1.95, 1.931, -10.302], [6.276, 6.277, -10.29], [2.11, 10.587, -10.168], [6.26, 12.488, -8.969], [2.074, 4.115, -8.973], [6.25, 4.159, -8.864], [6.273, 8.348, -8.798], [2.101, 0.026, -8.71], [2.096, 8.37, -8.782], [4.276, 12.544, -7.341], [4.132, 4.175, -7.458], [4.175, 8.362, -7.367], [-0.087, 12.522, -7.351], [0.019, 4.167, -7.451], [0.017, 8.35, -7.366], [4.178, 2.121, -5.906], [4.168, 6.245, -5.918], [4.186, 10.449, -5.885], [-0.004, 2.104, -5.911], [0.006, 6.237, -5.916], [-0.01, 10.437, -5.885], [6.262, 10.436, -4.428], [6.262, 2.087, -4.428], [6.262, 6.262, -4.428], [2.087, 10.436, -4.428], [2.087, 2.087, -4.428], [2.087, 6.262, -4.428], [6.262, 0.0, -2.952], [6.262, 4.174, -2.952], [6.262, 8.349, -2.952], [2.087, 0.0, -2.952], [2.087, 4.174, -2.952], [2.087, 8.349, -2.952], [0.0, 8.349, -1.476], [0.0, 12.524, -1.476], [0.0, 4.174, -1.476], [4.174, 8.349, -1.476], [4.174, 12.524, -1.476], [4.174, 4.174, -1.476], [0.0, 10.436, 0.0], [0.0, 2.087, 0.0], [0.0, 6.262, 0.0], [4.174, 10.436, 0.0], [4.174, 2.087, 0.0], [4.174, 6.262, 0.0], [2.087, 6.262, 1.476], [2.087, 10.436, 1.476], [2.087, 2.087, 1.476], [6.262, 6.262, 1.476], [6.262, 10.436, 1.476], [6.262, 2.087, 1.476], [2.087, 8.349, 2.952], [2.087, 0.0, 2.952], [2.087, 4.174, 2.952], [6.262, 8.349, 2.952], [6.262, 0.0, 2.952], [6.262, 4.174, 2.952], [4.174, 4.174, 4.428], [4.174, 8.349, 4.428], [4.174, 12.524, 4.428], [0.0, 4.174, 4.428], [0.0, 8.349, 4.428], [0.0, 0.0, 4.428], [4.177, 6.271, 5.865], [4.171, 10.458, 5.931], [4.175, 2.052, 5.932], [0.002, 6.271, 5.866], [-0.003, 10.458, 5.93], [0.0, 2.052, 5.932], [6.262, 2.032, 7.432], [6.264, 6.208, 7.321], [6.258, 10.449, 7.419], [2.087, 2.031, 7.432], [2.09, 6.208, 7.32], [2.083, 10.449, 7.42], [2.09, 4.159, 8.801], [6.265, 4.158, 8.802], [6.264, 8.292, 8.843], [2.092, 8.293, 8.843], [6.257, -0.006, 9.154], [2.082, -0.006, 9.154], [0.004, 4.742, 10.184], [4.178, 4.741, 10.183], [0.005, 7.561, 10.498], [4.18, 7.561, 10.501], [4.17, 0.698, 10.661], [8.345, 0.699, 10.663], [6.268, 10.002, 10.884], [2.093, 10.0, 10.885], [4.181, 2.973, 12.064], [0.009, 2.975, 12.064], [0.007, 11.112, 12.234], [4.182, 11.113, 12.233], [6.265, 7.022, 12.811], [2.096, 7.022, 12.811], [0.007, 8.698, 13.623], [4.18, 8.699, 13.63], [4.181, 5.348, 13.735], [0.005, 5.354, 13.746], [6.272, 2.537, 13.75], [2.092, 2.537, 13.755], [6.269, 11.676, 13.992], [2.092, 11.676, 13.99], [0.006, 0.772, 15.041], [4.181, 0.773, 15.038], [2.092, 6.956, 15.113], [6.27, 6.956, 15.114], [6.269, 9.4, 15.608], [2.094, 9.399, 15.605], [4.181, 3.119, 15.69], [0.005, 3.118, 15.69], [6.268, 4.698, 16.77], [2.094, 4.702, 16.775], [0.009, 11.014, 16.82], [4.181, 11.014, 16.819], [2.093, 1.331, 16.993], [6.269, 1.325, 16.986], [0.006, 7.588, 16.934], [4.182, 7.59, 16.947], [2.096, 9.207, 18.083], [6.269, 9.199, 18.089], [4.184, 2.943, 18.128], [0.002, 2.939, 18.129], [2.095, 11.582, 18.712], [6.269, 11.586, 18.713], [4.181, 5.307, 18.674], [0.007, 5.293, 18.671], [2.091, 6.91, 19.814], [6.268, 6.916, 19.829], [4.188, 0.65, 19.873], [0.003, 0.648, 19.881], [2.095, 3.517, 19.988], [6.267, 3.531, 20.011], [4.186, 9.784, 19.991], [0.004, 9.78, 19.989], [2.102, 11.366, 21.174], [6.264, 11.383, 21.193], [4.174, 5.123, 21.141], [0.008, 5.128, 21.131], [2.098, 1.216, 21.729], [6.268, 1.248, 21.756], [4.174, 7.499, 21.693], [0.01, 7.498, 21.681]]}}, {"contact_face": "(110)", "contact_strains_percent": [6.8, 5.0], "area_angstrom2": 69.7, "formula": "In32Lu26P38Si18", "electron_barrier_eV": 0.5, "hole_barrier_eV": 0.84, "interface_energy_J_per_m2": -0.47, "rough_electron_barriers_at_the_semiconductors_upper_and_lower_faces_from_the_field_in_its_middle_eV": [0.37, 0.62], "k_mesh": [4, 2, 1], "largest_force_eV_per_angstrom": 0.094, "relaxation_settled": true, "thickest_mixed_layer_angstrom": 2.1, "contact_atoms": 44, "contact_atoms_over_3.6_angstrom_from_the_semiconductors": 28, "structure_from_the_learned_potential": {"lattice_angstrom": [[4.174, 4.174, 0.0], [-8.349, 8.349, 0.0], [0.824, -2.481, 39.04]], "species": ["Si", "Si", "Si", "Si", "Si", "Si", "Lu", "Lu", "Lu", "Lu", "Lu", "Lu", "P", "P", "P", "P", "P", "In", "Lu", "In", "In", "In", "P", "P", "P", "P", "In", "In", "In", "In", "P", "P", "P", "P", "In", "In", "In", "In", "P", "P", "P", "P", "In", "In", "In", "In", "P", "P", "P", "P", "In", "In", "In", "In", "P", "P", "P", "P", "In", "In", "In", "In", "P", "P", "P", "P", "In", "In", "In", "In", "P", "P", "P", "P", "In", "In", "In", "Lu", "In", "P", "P", "P", "P", "P", "Lu", "Lu", "Lu", "Lu", "Lu", "Lu", "Si", "Si", "Si", "Si", "Si", "Si", "Lu", "Lu", "Lu", "Lu", "Lu", "Lu", "Si", "Si", "Si", "Si", "Si", "Si", "Lu", "Lu", "Lu", "Lu", "Lu", "Lu"], "cartesian_positions_angstrom": [[-4.086, 5.999, -16.207], [-1.258, 3.144, -16.138], [-6.914, 8.827, -16.097], [0.461, 7.767, -15.595], [-2.335, 10.547, -15.526], [3.19, 4.887, -15.502], [-1.555, 5.632, -14.749], [-4.422, 8.52, -14.692], [1.059, 2.837, -14.304], [-4.946, 5.069, -13.376], [1.823, 6.512, -13.334], [-3.598, 11.953, -13.305], [-2.801, 7.236, -13.1], [-0.082, 4.653, -12.803], [-5.419, 10.01, -12.683], [-0.329, 1.417, -11.817], [-3.668, 3.79, -11.507], [-4.298, 8.089, -11.183], [-1.565, 6.056, -11.03], [-2.2, 10.356, -10.473], [1.671, 2.084, -10.362], [-2.093, 2.219, -10.086], [-2.083, 8.196, -9.024], [1.982, 4.145, -8.87], [-6.318, 8.323, -8.868], [-1.941, 4.376, -8.801], [4.125, 4.132, -7.39], [-0.004, 4.189, -7.24], [0.002, 8.398, -7.487], [-4.125, 8.321, -7.444], [-0.004, 2.041, -5.888], [0.017, 6.338, -5.894], [-4.182, 6.26, -5.922], [-4.181, 10.398, -5.923], [-2.087, 10.436, -4.428], [-6.262, 10.436, -4.428], [2.087, 6.262, -4.428], [-2.087, 6.262, -4.428], [-6.262, 8.349, -2.952], [2.087, 4.174, -2.952], [-2.087, 4.174, -2.952], [-2.087, 8.349, -2.952], [0.0, 8.349, -1.476], [-4.174, 8.349, -1.476], [4.174, 4.174, -1.476], [0.0, 4.174, -1.476], [-4.174, 6.262, 0.0], [-4.174, 10.436, 0.0], [0.0, 2.087, 0.0], [0.0, 6.262, 0.0], [2.087, 6.262, 1.476], [-2.087, 6.262, 1.476], [-2.087, 10.436, 1.476], [2.087, 2.087, 1.476], [-2.087, 4.174, 2.952], [-2.087, 8.349, 2.952], [-6.262, 8.349, 2.952], [2.087, 4.174, 2.952], [4.174, 4.174, 4.428], [0.0, 4.174, 4.428], [0.0, 8.349, 4.428], [-4.174, 8.349, 4.428], [0.056, 2.103, 5.897], [-0.014, 6.262, 5.892], [-4.223, 6.252, 5.93], [-4.17, 10.425, 5.925], [-2.123, 10.495, 7.463], [2.121, 2.048, 7.455], [2.108, 6.263, 7.28], [-2.112, 6.23, 7.344], [2.265, 4.264, 8.781], [-2.168, 8.265, 8.864], [-2.101, 4.132, 8.879], [-6.446, 8.361, 9.04], [0.135, 4.143, 10.079], [-0.039, 8.18, 10.303], [-4.286, 8.287, 10.513], [-0.328, 0.428, 11.004], [-2.354, 10.354, 11.232], [1.354, 2.472, 11.616], [-0.087, 6.082, 11.851], [2.052, 6.102, 12.648], [-4.525, 5.101, 12.723], [-3.435, 11.738, 13.12], [-2.546, 6.948, 13.407], [-5.478, 9.705, 13.436], [0.125, 3.953, 13.492], [-3.344, 3.413, 14.567], [-6.044, 6.198, 14.717], [-0.682, 0.687, 14.756], [-3.944, 8.337, 15.52], [-1.226, 5.553, 15.546], [1.573, 2.743, 15.621], [-3.616, 5.882, 16.169], [-0.961, 3.094, 16.201], [-6.458, 8.677, 16.222], [-1.542, 7.977, 17.165], [-4.343, 10.754, 17.198], [1.174, 5.202, 17.198], [-5.011, 7.296, 18.231], [0.51, 1.726, 18.259], [-2.248, 4.539, 18.266], [-2.912, 9.404, 19.257], [2.635, 3.836, 19.264], [-0.132, 6.657, 19.266], [-2.614, 6.962, 19.817], [-5.407, 9.699, 19.813], [0.17, 4.144, 19.82], [-4.688, 4.919, 20.831], [-7.467, 7.632, 20.805], [-1.864, 2.086, 20.809], [-3.984, 8.389, 21.902], [1.633, 2.768, 21.881], [-1.178, 5.611, 21.868]]}, "structure_relaxed_in_r2scan": {"lattice_angstrom": [[4.174, 4.174, 0.0], [-8.349, 8.349, 0.0], [0.946, -2.347, 39.217]], "species": ["Si", "Si", "Si", "Si", "Si", "Si", "Lu", "Lu", "Lu", "Lu", "Lu", "Lu", "P", "P", "P", "P", "P", "In", "Lu", "In", "In", "In", "P", "P", "P", "P", "In", "In", "In", "In", "P", "P", "P", "P", "In", "In", "In", "In", "P", "P", "P", "P", "In", "In", "In", "In", "P", "P", "P", "P", "In", "In", "In", "In", "P", "P", "P", "P", "In", "In", "In", "In", "P", "P", "P", "P", "In", "In", "In", "In", "P", "P", "P", "P", "In", "In", "In", "Lu", "In", "P", "P", "P", "P", "P", "Lu", "Lu", "Lu", "Lu", "Lu", "Lu", "Si", "Si", "Si", "Si", "Si", "Si", "Lu", "Lu", "Lu", "Lu", "Lu", "Lu", "Si", "Si", "Si", "Si", "Si", "Si", "Lu", "Lu", "Lu", "Lu", "Lu", "Lu"], "cartesian_positions_angstrom": [[-4.034, 6.013, -16.263], [-1.243, 3.169, -16.196], [-6.909, 8.844, -16.146], [0.467, 7.744, -15.621], [-2.343, 10.535, -15.542], [3.148, 4.847, -15.501], [-1.556, 5.589, -14.718], [-4.45, 8.509, -14.677], [1.047, 2.819, -14.27], [-4.936, 5.06, -13.376], [1.83, 6.478, -13.349], [-3.627, 11.975, -13.336], [-2.805, 7.229, -13.115], [-0.108, 4.633, -12.77], [-5.373, 9.994, -12.656], [-0.32, 1.412, -11.809], [-3.692, 3.741, -11.509], [-4.242, 8.092, -11.151], [-1.608, 6.046, -11.007], [-2.205, 10.421, -10.468], [1.683, 2.083, -10.356], [-2.078, 2.234, -10.077], [-2.076, 8.226, -9.033], [1.991, 4.158, -8.874], [-6.318, 8.339, -8.846], [-1.951, 4.391, -8.793], [4.126, 4.146, -7.376], [0.002, 4.204, -7.236], [0.002, 8.394, -7.474], [-4.114, 8.334, -7.434], [-0.009, 2.056, -5.884], [0.021, 6.343, -5.884], [-4.18, 6.265, -5.92], [-4.18, 10.41, -5.916], [-2.087, 10.436, -4.428], [-6.262, 10.436, -4.428], [2.087, 6.262, -4.428], [-2.087, 6.262, -4.428], [-6.262, 8.349, -2.952], [2.087, 4.174, -2.952], [-2.087, 4.174, -2.952], [-2.087, 8.349, -2.952], [0.0, 8.349, -1.476], [-4.174, 8.349, -1.476], [4.174, 4.174, -1.476], [0.0, 4.174, -1.476], [-4.174, 6.262, 0.0], [-4.174, 10.436, 0.0], [0.0, 2.087, 0.0], [0.0, 6.262, 0.0], [2.087, 6.262, 1.476], [-2.087, 6.262, 1.476], [-2.087, 10.436, 1.476], [2.087, 2.087, 1.476], [-2.087, 4.174, 2.952], [-2.087, 8.349, 2.952], [-6.262, 8.349, 2.952], [2.087, 4.174, 2.952], [4.174, 4.174, 4.428], [0.0, 4.174, 4.428], [0.0, 8.349, 4.428], [-4.174, 8.349, 4.428], [0.047, 2.106, 5.884], [-0.014, 6.256, 5.884], [-4.217, 6.253, 5.918], [-4.177, 10.429, 5.921], [-2.117, 10.51, 7.449], [2.103, 2.042, 7.434], [2.106, 6.266, 7.275], [-2.107, 6.232, 7.333], [2.254, 4.25, 8.761], [-2.151, 8.274, 8.831], [-2.111, 4.133, 8.87], [-6.421, 8.374, 9.037], [0.119, 4.148, 10.075], [-0.046, 8.182, 10.297], [-4.216, 8.249, 10.506], [-0.343, 0.393, 10.946], [-2.345, 10.408, 11.164], [1.289, 2.448, 11.602], [-0.098, 6.084, 11.848], [2.054, 6.089, 12.582], [-4.54, 5.132, 12.688], [-3.469, 11.72, 13.08], [-2.542, 6.858, 13.398], [-5.555, 9.642, 13.422], [0.085, 3.943, 13.482], [-3.353, 3.358, 14.515], [-6.085, 6.138, 14.67], [-0.748, 0.645, 14.71], [-3.999, 8.282, 15.499], [-1.244, 5.5, 15.536], [1.558, 2.702, 15.605], [-3.665, 5.83, 16.165], [-1.016, 3.034, 16.197], [-6.574, 8.577, 16.245], [-1.575, 7.96, 17.174], [-4.37, 10.728, 17.212], [1.158, 5.178, 17.223], [-4.996, 7.296, 18.252], [0.529, 1.75, 18.279], [-2.226, 4.564, 18.285], [-2.869, 9.446, 19.302], [2.699, 3.894, 19.311], [-0.071, 6.735, 19.305], [-2.595, 6.967, 19.889], [-5.386, 9.708, 19.882], [0.178, 4.171, 19.886], [-4.647, 4.975, 20.941], [-7.434, 7.66, 20.927], [-1.815, 2.135, 20.907], [-3.897, 8.478, 22.004], [1.71, 2.862, 21.973], [-1.065, 5.712, 21.972]]}}], "notes_on_the_results": {"notes": ["in cells 1, 2 and 3 the two interfaces together are rich in the semiconductor's anions, as the search could choose among a face's endings and add atoms; a real contact with fewer to draw on could have another barrier", "at electron barriers under 0.09 eV the Fermi level is inside r²SCAN's own conduction band, whose electrons may hold the barrier up", "in all of its cells the two crystals have mixed, so the interface isn't abrupt: the barrier there is that of the mixed layer found, and not of the contact's own crystal and face, and the interface energy includes the heat of that reaction, as far as this thin cell and short search let it go", "the search could add or remove atoms at the chemical potentials given, as if from a reservoir, and the interface energy includes what that gained; had the two crystals been their only source, with pure elements left over, the same cells would give 0.67 J/m², or less if those elements reacted in turn"]}, "run_times": ["structure search with the learned potential PET-MAD, 5 runs (114 to 180 atoms): 826 to 1,166 s each on 16 vCPUs (AMD EPYC).", "r²SCAN relaxation in our DFT code, 3 runs (114 to 178 atoms): 390 to 1,547 s each on 16 vCPUs (AMD EPYC, Intel Xeon).", "r²SCAN single point in our DFT code, 3 runs (114 to 178 atoms): 310 to 1,283 s each on 16 vCPUs (AMD EPYC, Intel Xeon)."]}